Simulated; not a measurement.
{"formula": "CuHg2InSe4", "space_group": "Cm", "property": "band gap", "method": {"name": "HSE06, without phonons or spin–orbit coupling, but for the values that name the coupling", "program": "dft", "known_error": "In our tests on 80 compounds of Cu or Ag, HSE06 missed the measured gap by 0.35 eV on average, and was usually too narrow."}, "notes": ["The change that spin–orbit coupling makes to the gap is from HSE06 made self-consistent with it.", "The remaining notes are on the crystal's structure and ground state.", "r²SCAN+rVV10 puts Cu's and Ag's filled d levels too high, so such a compound's gap is typically 0.6 to 1.1 eV too narrow, and can close."], "caution": "Some of these results are doubtful; see the notes after them.", "structure": {"cell": {"a": 15.661, "b": 4.196, "c": 7.25, "beta": 117.41}, "sites": [["Cu", "2a", 0, 0, 0], ["Hg", "2a", 0.2389, 0, 0.8703], ["Hg", "2a", 0.7381, 0, 0.4204], ["In", "2a", 0.4905, 0, 0.4642], ["Se", "2a", 0.0486, 0, 0.72], ["Se", "2a", 0.3045, 0, 0.2897], ["Se", "2a", 0.5506, 0, 0.184], ["Se", "2a", 0.8269, 0, 0.8231]], "relaxed_in": "r²SCAN+rVV10", "starting_structure": "a calculated one, made by putting other elements into a structure from the Materials Project or the Crystallography Open Database and relaxing it with the learned potential PET-OMat"}, "values": {"band_gap_eV": 0.24, "gap_type": "direct", "valence_top_at": "Γ", "conduction_bottom_at": "Γ", "least_direct_gap_eV": 0.24, "band_gap_with_spin_orbit_eV": 0.19, "least_direct_gap_with_spin_orbit_eV": 0.19}, "ground_state": {"method": "r²SCAN+rVV10", "program": "dft", "energy_above_hull_meV_per_atom": 32, "band_gap_eV": 0.0, "band_gap_with_spin_orbit_eV": 0.0, "magnetic_order": "none"}, "notes_on_the_results": {"notes": ["In so narrow a gap the coupling may have inverted the bands, which this calculation doesn't check."]}, "run_times": {"this_property": ["HSE06 single point with band energies, 10 runs (8 atoms): from 26 s (36 k-points, bands at 4 k-points) to 58 s (80 k-points, bands at 5 k-points) on 16 vCPUs (AMD EPYC), summing to 6.7 min.", "HSE06 single point, 3 runs (8 atoms): from 42 s (36 k-points) to 89 s (80 k-points) on 16 vCPUs (AMD EPYC), summing to 3.4 min.", "HSE06+SOC single point with band energies, 3 runs (8 atoms, 48 k-points): from 4.5 min (bands at 5 k-points) to 5.1 min (bands at 1 k-point) on 32 vCPUs (AMD EPYC), summing to 14 min.", "Together these used 10 vCPU-hours."]}}